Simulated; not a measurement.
{"property": "core-level binding energies and their shifts (XPS)", "surface": "bare RuAl(110)", "species": "F (fluorine atom), adsorbed whole. It is bonded to 1 Al and 1 Ru of the surface.", "structure_from": "r²SCAN+rVV10 in our DFT code relaxed it, after a search with a learned potential. It's the lowest structure found in which the adsorbate stays whole, and its reactions, which may lead lower, weren't searched for. In that functional it lies at -4.63 eV from the clean slab and the free adsorbate.", "series": ["Core levels after adsorption of single atoms on bare RuAl(110), changing the element", "Core levels after adsorption of the radicals CH3, NH2, OH and F on bare RuAl(110), changing the element", "Core levels after adsorption of F on bare silicides and aluminides, changing the compound"], "slab": "The slab was cut from the bulk crystal, with 4 atomic layers. The lowest 2 are held at the bulk's places. Here its cell has 32 Ru, 32 Al and F in all, on 1.00 nm², which makes 1.00 of the added species per nm².", "definition": "A binding energy is the energy that takes one electron out of that atom's core shell, with the other electrons relaxed and the nuclei held, as in the main line of an X-ray photoelectron spectrum (XPS). It counts from the Fermi level. For a shift from a gas, the clean face's work function is added. A shift is this line less the other, so that a positive one is a higher binding energy. Its initial-state part is the change in the depth of the shell's Kohn–Sham level without a hole, and its final-state part is the rest, which is negative where the hole is better screened. Satellites, multiplets and vibrations are left out.", "method": "Plane-wave PAW DFT in VASP 6.6.1, in r²SCAN, RPBE and PBEsol, all on that one structure, with a cutoff of 450 eV, real-space projectors, Gaussian smearing of 0.15 eV, a Γ-centred 3×3 mesh, and the Coulomb kernel cut off across the vacuum. The PAW files are Ru, Al_GW and F. Each energy is the difference of two self-consistent total energies, with and without the hole (ΔSCF). The hole is spherical and has no spin, and the rest of the core is frozen. The runs have no spin. The electron goes to the Fermi level. Our own classical correction, for a charge and its mirror image with the calculated dipole, takes out the repulsion of the hole's periodic images. Charges are Bader's, from critic2, and count the hole's own. They're only a rough guide to a shift, since a hole makes its atom's basin swell, and the border between two atoms of one element moves easily. So a species' gain of Bader electrons overstates what the hole draws from the slab, most of all where its atom is bonded to the surface. A bond here is a distance within about 0.4 Å of the sum of two covalent radii.", "scale": "The calculation gives only differences, so each functional is made to match one measured line of each element, which no shift depends on: F 1s at 694.31 eV in HF gas (as given by Beach, 1985); Ru 3d5/2 at 280 eV from the Fermi level in ruthenium (as given by the X-Ray Data Booklet); Al 2p3/2 at 72.7 eV from the Fermi level in aluminium (as given by Preobrajenski et al., 2021).", "known_errors": "Our lab check was on faces of metals, clean and with atoms or small molecules. r²SCAN missed 19 measured shifts of the substrate's own top atoms by 0.07 eV on average, or 20% of their mean size (RPBE by 0.06 eV and PBEsol by 0.06 eV), and by 0.1 at most, and had the right sign in 15 of the 15 of 0.2 eV or more. It missed 34 binding energies by 0.20 eV on average, or 0.05% (RPBE by 0.26 eV and PBEsol by 0.27 eV), and by 0.7 at most. In a change of those from one species or surface to another it missed by 0.29 eV, or 23% of the changes' mean size. That met our own marks. It had no case like this one, with such a species on this sort of substrate, so these values' errors may be larger. The scale of Ru and Al is set in a metallic crystal, and carries over to other materials less well. On such scales r²SCAN's binding energies of gases were off from measurements by -0.1 to +0.1 eV for Sn, -1.2 to -0.3 eV for Ti, -1.1 to -0.3 eV for Cr, +0.3 to +0.4 eV for Fe and +0.2 to +0.9 eV for Co (at most 0.3%), and no other element was tested. A distance between such a line and another element's has that error too, and shifts between like compounds should be surer. On the molecules by which we chose the PAW files, r²SCAN's shifts differed on average from those of all-electron PySCF, whose whole core relaxes, by 0.03 eV for F (3%; 8 molecules; 0.01 eV in the final-state part alone), 0.34 eV for Ru (5%; 3 molecules; 0.07 eV in the final-state part alone) and 0.15 eV for Al (6%; 6 molecules; 0.09 eV in the final-state part alone). In tests on Al, Cu or Ru, a line moved by 0.02 eV on average and 0.07 at most with the holes twice as far apart, at the same coverage (6 holes, in PBEsol); by 0.01 eV on average and 0.02 at most with a finer k-mesh (6 holes, in PBEsol); by 0.04 eV on average and 0.14 at most with a cutoff of 600 eV and exact projectors (6 holes, in r²SCAN). At the top of a tall species the holes' distance moved one by 0.11 eV. No thicker slab of a metal was tested. No shift of a surface species from a free molecule was checked against measurements, and such a one also has the error of the face's vacuum level. The lines are for this coverage, and include the field of the species in the other cells. In three PBEsol tests outside metals, a quarter of the coverage moved a line by 0.14 to 0.37 eV, or 14 to 27% of the species' change to the vacuum level. A line also depends on its structure: bonds 0.02 Å shorter moved one molecule's Hf 4f by 0.22 eV.", "substrate": {"about": "Its own lines are of a hole in a supercell of 128 atoms of the bulk crystal, at the slab's calculated lattice. The scales' crystals have lattices of their own, so even a pure metal's line can differ a little from the one that sets its scale.", "binding_energy_eV": {"Ru 3d5/2": {"r²SCAN": 278.67, "RPBE": 278.71, "PBEsol": 278.68}, "Al 2p3/2": {"r²SCAN": 71.62, "RPBE": 71.71, "PBEsol": 71.67}}, "clean_face's_work_function_eV": {"r²SCAN": 4.75, "RPBE": 4.58, "PBEsol": 4.8}, "work_function_with_the_species_in_r²SCAN_eV": 4.9}, "lines": [{"line": "F 1s", "atom": "F1", "which_is": "F, bonded to Al and Ru of the surface", "atoms_like_it_with_itself": 1, "bond_lengths_ang": {"surface Al": [1.76], "surface Ru": [2.41]}, "height_over_the_clean_face's_outermost_heavy_atom_ang": 1.5, "binding_energy_eV": {"r²SCAN": 684.24, "RPBE": 684.19, "PBEsol": 684.3}, "shifts": [{"from": "free HF's F bonded to H", "eV": {"r²SCAN": -5.32, "RPBE": -5.54, "PBEsol": -5.21}, "initial-state_part_in_r²SCAN_eV": 0.03, "final-state_part_in_r²SCAN_eV": -5.35}], "in_r²SCAN": {"bader_charge_without_and_with_the_hole_e": [-0.84, -0.12], "species'_gain_of_bader_electrons_with_the_hole": 0.28, "correction_for_the_hole's_images_already_included_eV": -0.01}}, {"line": "Ru 3d5/2", "atom": "Ru2", "which_is": "surface Ru bonded to 6 Al and 4 Ru, and to F of the species", "atoms_like_it_with_itself": 1, "bond_lengths_ang": {"Al": [2.51, 2.55, 2.58, 2.6, 2.64, 2.76], "Ru": [2.84, 2.96, 2.98, 3.04], "species F": [2.41]}, "height_over_the_clean_face's_outermost_heavy_atom_ang": 0.0, "binding_energy_eV": {"r²SCAN": 278.52, "RPBE": 278.56, "PBEsol": 278.56}, "shifts": [{"from": "the substrate's own line", "eV": {"r²SCAN": -0.15, "RPBE": -0.15, "PBEsol": -0.12}, "initial-state_part_in_r²SCAN_eV": 0.02, "final-state_part_in_r²SCAN_eV": -0.17}], "in_r²SCAN": {"bader_charge_without_and_with_the_hole_e": [-1.46, -1.34], "correction_for_the_hole's_images_already_included_eV": 0.0}}, {"line": "Al 2p3/2", "atom": "Al3", "which_is": "surface Al bonded to 6 Ru and 3 Al, and to F of the species", "atoms_like_it_with_itself": 1, "bond_lengths_ang": {"Ru": [2.5, 2.51, 2.59, 2.59, 2.76, 2.77], "Al": [2.87, 2.97, 2.98], "species F": [1.76]}, "height_over_the_clean_face's_outermost_heavy_atom_ang": 0.1, "binding_energy_eV": {"r²SCAN": 72.32, "RPBE": 72.38, "PBEsol": 72.34}, "shifts": [{"from": "the substrate's own line", "eV": {"r²SCAN": 0.7, "RPBE": 0.68, "PBEsol": 0.67}, "initial-state_part_in_r²SCAN_eV": 0.66, "final-state_part_in_r²SCAN_eV": 0.04}], "in_r²SCAN": {"bader_charge_without_and_with_the_hole_e": [1.99, 0.83], "correction_for_the_hole's_images_already_included_eV": 0.0}}], "agreement_of_the_functionals": {"shifts_whose_sign_they_agree_on": 3, "shifts_whose_sign_they_disagree_on": 0, "their_mean_span": "0.13 eV, or 6% of the shifts' mean size"}, "clean_face's_top_atoms'_binding_energies_in_r²SCAN_eV": ["Ru bonded to 6 Al and 4 Ru, 0.0 Å deep: 278.53", "Al bonded to 6 Ru and 4 Al, 0.0 Å deep: 71.71", "Al bonded to 8 Ru and 6 Al, 2.1 Å deep: 71.68", "Ru bonded to 8 Al and 6 Ru, 2.1 Å deep: 278.81"], "structure": {"about": "In Å, with z along the outward normal. The atoms with lines are numbered, and the rest of the species and the slab's nearest atoms follow.", "cell_ang": [[11.907, 0.0, 0.0], [-5.954, 8.42, 0.0], [0.0, 0.0, 18.0]], "atoms": ["F1 0.00 0.00 0.00", "Ru2 1.39 -1.31 -1.47", "Al3 -0.03 1.06 -1.41", "Ru -1.44 -1.32 -1.47", "Ru -1.58 3.02 -1.49", "Ru 1.52 3.03 -1.49", "Al 2.90 -3.31 -1.49", "Al -0.02 -1.29 -3.58", "Al -0.02 -3.47 -1.51", "Ru 1.45 0.83 -3.53", "Ru -1.50 0.83 -3.54", "Al 2.94 -1.28 -3.56", "Al 2.94 0.83 -1.48", "Al -0.02 2.95 -3.57", "Ru 1.46 -3.38 -3.58", "Al -2.99 0.81 -1.48", "Ru 4.44 -1.26 -1.48"]}, "run_times": ["the ground state of a slab in VASP, in PBEsol and then RPBE and then r²SCAN (65 atoms): 749 s on 16 vCPUs (AMD EPYC).", "a core hole of a slab in VASP, in PBEsol and then RPBE and then r²SCAN, 3 runs (65 atoms): 776 to 921 s each on 16 vCPUs (AMD EPYC)."]}